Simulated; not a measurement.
{"formula": "CsNaCdSe2", "space_group": "I-4m2", "property": "refractive index and optical absorption", "method": {"name": "r²SCAN+rVV10 by independent particles, moved to HSE06's gap, without excitons, local fields, phonons or spin–orbit coupling", "program": "dft", "known_error": "In our tests on 54 crystals with direct gaps over 1.2 eV, it missed the refractive index measured below the gap by 3% on average, while Abbe numbers were about a quarter too high, and absorption near the edge was often only half the measured."}, "notes": ["The onsets share the error of HSE06's gap. In our tests on 150 semiconductors to which it gave 1 to 4 eV, HSE06 missed the measured gap by 0.3 eV on average, and was up to about 1 eV too narrow in ionic ones.", "The remaining notes are on the crystal's structure and ground state.", "The gap in r²SCAN+rVV10 is typically 20 to 30% too narrow, by our tests."], "caution": "Some of these results are doubtful; see the notes after them.", "structure": {"cell": {"a": 4.53, "c": 14.629}, "sites": [["Cs", "2a", 0, 0, 0], ["Na", "2c", 0, 0.5, 0.25], ["Cd", "2d", 0, 0.5, 0.75], ["Se", "4e", 0, 0, 0.3568]], "relaxed_in": "r²SCAN+rVV10", "starting_structure": "a calculated one from the Alexandria database"}, "values": {"refractive_index_at_long_wavelengths": 2.21, "electronic_permittivity": 4.89, "refractive_index_at_589_nm": 2.41, "refractive_index_at_589_nm_by_polarisation": {"across c": 2.4, "along c": 2.42}, "birefringence_at_long_wavelengths": 0.02, "birefringence_at_589_nm": 0.018, "abbe_number": null, "onset_of_direct_absorption_at_1_per_μm_eV": 2.34, "onset_above_band_gap_eV": 0.1, "onset_of_direct_absorption_at_10_per_μm_eV": 3.32, "direct_absorption_at_589_nm_per_μm": 0, "efficiency_of_an_ideal_solar_cell_0.5_μm_thick_by_direct_absorption_percent": 15.2}, "ground_state": {"method": "r²SCAN+rVV10", "program": "dft", "energy_above_hull_meV_per_atom": 0, "magnetic_order": "none"}, "notes_on_the_results": {"notes": ["Every transition is moved up by 0.44 eV, which makes the least direct gap 2.24 eV, as in HSE06. That is also its band gap.", "The transition across r²SCAN+rVV10's least direct gap, at Γ, is allowed: its Kane energy 2|p|²/m is 2.30 eV, as a mean over polarisations (0.00 across c and 6.9 along c).", "Some polarisation reaches 1 per μm at 2.26 eV, and at 2.45 eV all of them do, a spread of 0.19 eV. By axis, it is first reached at 2.45 eV across c and 2.26 eV along c.", "Up to 9 eV, the mean ε₂, smoothed by 0.1 eV, has peaks of 6.2 at 4.3 eV and 7.9 at 6.4 eV.", "The mean index rises by 0.1997 from 656 to 486 nm, for an Abbe number of 7.0, which doesn't count, since the crystal absorbs at or near those wavelengths.", "Sunlight (AM1.5G) offers 9.9 mA/cm² above the band gap of 2.24 eV, of which a film 500 nm thick on a mirror, with no reflection at its front, absorbs 8.5. With only the radiative loss of a perfect absorber with that gap, a film's efficiency would be 15.2%.", "Spin–orbit coupling, which is left out, narrows the band gap by 0.07 eV, and may move the onsets by as much."]}, "run_times": {"this_property": ["HSE06 single point with band energies (5 atoms, 75 k-points, bands at 2 k-points): 7 s on 16 vCPUs (AMD EPYC).", "r²SCAN+rVV10 single point with independent-particle optics (5 atoms, 147 k-points, 62 bands, k·p interpolation between the k-points): 39 s on 4 vCPUs (Intel Xeon).", "r²SCAN+rVV10 single point with independent-particle optics (5 atoms, 147 k-points, 1 k-point for the optics, 11 empty bands): 29 s on 4 vCPUs (Intel Xeon).", "Together these used 6.4 vCPU-minutes."]}}